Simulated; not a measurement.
{"material": "amorphous Ta₀.₈B₀.₂O₂.₃ on GaN", "family": "amorphous insulators on GaN and silicon carbide", "design": {"channel": "GaN", "host": "Ta", "guest": "B", "share": 0.2, "nitrogen": 0}, "what": "one periodic stack of amorphous Ta₀.₈B₀.₂O₂.₃ and GaN(0001), with two interfaces", "formula": "Ga120Ta24B6H18N120O78", "method": "Quenched from the melt with the learned potential PET-MAD, and partly relaxed in r²SCAN with the channel's inner planes held. The barriers use this stack's line-up, HSE06 edges for the channel, and dielectric-dependent PBE0 edges for the vibrating glass. The channel is two mirrored halves, whose backs are capped with hydrogen and face each other across a gap.", "check_against_measurements": {"summary": "Barriers for holes were compared with 18 photoemission values from three groups, mostly of simple oxides on GaN. A change of insulator within one group's values was 0.63 eV off, against 1.03 eV for predicting no change, but among the metal oxides alone it was hardly better than predicting no change. Barriers for electrons failed the same check (1.6 eV off, no better than no change), and oxynitrides, the interface's own dipole and the other properties are unchecked.", "properties": {"barrier for holes": {"bar": "missed, with an error in a change of 0.63 eV, where 0.5 was allowed and predicting no change gives 1.03", "least_change_taken_as_resolved": "0.65 eV"}}, "failed": {"barrier for electrons": "an error in a change of 1.63 eV, against a bar of 0.50 and 1.60 for predicting no change"}}, "known_limit": "Against 12 measured cases on GaN and SiC, ten of this method's conduction edges were within about 0.8 eV, as often high as low. MgO's was about 3 eV too low, and that of an oxide of Al and Ti 1.5 eV too high. So a change in the barrier for electrons between insulators was no better than predicting none.", "caveats": ["By our own rule, a cell is partly crystallised if its cations' strongest Bragg peak is over half a perfect crystal's. Glassy ones have 0.15 to 0.4 of it, and some lie between.", "The hybrid's gaps of these glasses can miss those of real films by about 2 eV either way. Silica's is 9.9 eV against a measured 8.9 (Afanas'ev and Stesmans, 2000), and MgO's barriers on GaN are 2.3 eV for holes and 0.1 for electrons, against a measured 1.2 and 2.8 (Supardan and colleagues, 2019)."], "against_photoemission": "This very pair wasn't compared. In the check's Ta₂O₅ on GaN, the insulator's conduction edge over the channel's valence edge is 0.78 eV above one group's measured value, and the barrier for holes is 0.44 eV above one group's measured value. This design may miss by another amount.", "quench_ps": 14.1, "partly_crystallised": false, "strongest_bragg_peak_of_the_cations": 0.213, "barriers_ev": {"electrons": 1.747, "holes": 0.957}, "r2scan_gap_at_one_k_point_ev": 2.355, "largest_force_left_ev_angstrom": 0.103, "structure_from_learned_potential": {"lattice_angstrom": [[9.567, 5.524, 0.0], [-9.567, 5.524, 0.0], [0.0, 0.0, 44.728]], "sites_fractional": [["Ga", 0.9994, 0.5018, 0.6271], ["Ga", 0.1602, 0.8323, 0.6292], ["Ga", 0.9946, 0.0005, 0.6253], ["Ga", 0.1729, 0.3381, 0.6268], ["Ga", 0.3337, 0.6771, 0.6267], ["Ga", 0.3312, 0.1687, 0.6262], ["Ga", 0.4973, 0.5033, 0.6246], ["Ga", 0.6637, 0.8341, 0.6266], ["Ga", 0.4966, 0.0018, 0.6257], ["Ga", 0.6619, 0.3336, 0.6276], ["Ga", 0.8181, 0.6572, 0.6272], ["Ga", 0.8286, 0.1649, 0.6279], ["N", 0.1635, 0.6699, 0.6132], ["N", 0.3278, 0.9987, 0.6133], ["N", 0.1645, 0.1681, 0.6121], ["N", 0.3332, 0.5095, 0.6122], ["N", 0.5011, 0.8387, 0.6117], ["N", 0.4971, 0.3349, 0.6127], ["N", 0.6616, 0.6687, 0.6112], ["N", 0.8296, 0.0014, 0.6127], ["N", 0.6643, 0.168, 0.6126], ["N", 0.8309, 0.4964, 0.613], ["N", 0.9902, 0.8273, 0.6142], ["N", 0.9998, 0.3325, 0.6149], ["Ga", 0.1664, 0.6675, 0.5695], ["Ga", 0.3323, 0.9993, 0.5694], ["Ga", 0.1666, 0.1671, 0.5688], ["Ga", 0.3334, 0.5017, 0.5688], ["Ga", 0.5005, 0.8338, 0.5687], ["Ga", 0.5, 0.3333, 0.569], ["Ga", 0.6665, 0.6674, 0.5684], ["Ga", 0.8325, 0.0002, 0.5691], ["Ga", 0.6666, 0.1668, 0.5692], ["Ga", 0.833, 0.4993, 0.5694], ["Ga", 0.9987, 0.8318, 0.5699], ["Ga", 0.9999, 0.3329, 0.57], ["N", 0.0, 0.5, 0.5549], ["N", 0.1667, 0.8333, 0.5549], ["N", 0.0, 0.0, 0.5549], ["N", 0.1667, 0.3333, 0.5549], ["N", 0.3333, 0.6667, 0.5549], ["N", 0.3333, 0.1667, 0.5549], ["N", 0.5, 0.5, 0.5549], ["N", 0.6667, 0.8333, 0.5549], ["N", 0.5, 0.0, 0.5549], ["N", 0.6667, 0.3333, 0.5549], ["N", 0.8333, 0.6667, 0.5549], ["N", 0.8333, 0.1667, 0.5549], ["Ga", 0.0, 0.5, 0.5112], ["Ga", 0.1667, 0.8333, 0.5112], ["Ga", 0.0, 0.0, 0.5112], ["Ga", 0.1667, 0.3333, 0.5112], ["Ga", 0.3333, 0.6667, 0.5112], ["Ga", 0.3333, 0.1667, 0.5112], ["Ga", 0.5, 0.5, 0.5112], ["Ga", 0.6667, 0.8333, 0.5112], ["Ga", 0.5, 0.0, 0.5112], ["Ga", 0.6667, 0.3333, 0.5112], ["Ga", 0.8333, 0.6667, 0.5112], ["Ga", 0.8333, 0.1667, 0.5112], ["N", 0.1667, 0.6667, 0.4968], ["N", 0.3333, 1.0, 0.4968], ["N", 0.1667, 0.1667, 0.4968], ["N", 0.3333, 0.5, 0.4968], ["N", 0.5, 0.8333, 0.4968], ["N", 0.5, 0.3333, 0.4968], ["N", 0.6667, 0.6667, 0.4968], ["N", 0.8333, 1.0, 0.4968], ["N", 0.6667, 0.1667, 0.4968], ["N", 0.8333, 0.5, 0.4968], ["N", 0.0, 0.8333, 0.4968], ["N", 1.0, 0.3333, 0.4968], ["Ga", 0.1667, 0.6667, 0.4531], ["Ga", 0.3333, 1.0, 0.4531], ["Ga", 0.1667, 0.1667, 0.4531], ["Ga", 0.3333, 0.5, 0.4531], ["Ga", 0.5, 0.8333, 0.4531], ["Ga", 0.5, 0.3333, 0.4531], ["Ga", 0.6667, 0.6667, 0.4531], ["Ga", 0.8333, 1.0, 0.4531], ["Ga", 0.6667, 0.1667, 0.4531], ["Ga", 0.8333, 0.5, 0.4531], ["Ga", 0.0, 0.8333, 0.4531], ["Ga", 1.0, 0.3333, 0.4531], ["N", 0.0, 0.5, 0.4388], ["N", 0.1667, 0.8333, 0.4388], ["N", 0.0, 0.0, 0.4388], ["N", 0.1667, 0.3333, 0.4388], ["N", 0.3333, 0.6667, 0.4388], ["N", 0.3333, 0.1667, 0.4388], ["N", 0.5, 0.5, 0.4388], ["N", 0.6667, 0.8333, 0.4388], ["N", 0.5, 0.0, 0.4388], ["N", 0.6667, 0.3333, 0.4388], ["N", 0.8333, 0.6667, 0.4388], ["N", 0.8333, 0.1667, 0.4388], ["Ga", 0.0, 0.5, 0.395], ["Ga", 0.1667, 0.8333, 0.395], ["Ga", 0.0, 0.0, 0.395], ["Ga", 0.1667, 0.3333, 0.395], ["Ga", 0.3333, 0.6667, 0.395], ["Ga", 0.3333, 0.1667, 0.395], ["Ga", 0.5, 0.5, 0.395], ["Ga", 0.6667, 0.8333, 0.395], ["Ga", 0.5, 0.0, 0.395], ["Ga", 0.6667, 0.3333, 0.395], ["Ga", 0.8333, 0.6667, 0.395], ["Ga", 0.8333, 0.1667, 0.395], ["N", 0.1667, 0.6667, 0.3807], ["N", 0.3333, 1.0, 0.3807], ["N", 0.1667, 0.1667, 0.3807], ["N", 0.3333, 0.5, 0.3807], ["N", 0.5, 0.8333, 0.3807], ["N", 0.5, 0.3333, 0.3807], ["N", 0.6667, 0.6667, 0.3807], ["N", 0.8333, 1.0, 0.3807], ["N", 0.6667, 0.1667, 0.3807], ["N", 0.8333, 0.5, 0.3807], ["N", 0.0, 0.8333, 0.3807], ["N", 1.0, 0.3333, 0.3807], ["H", 0.3333, 1.0, 0.3579], ["H", 0.1667, 0.1667, 0.3579], ["H", 0.3333, 0.5, 0.3579], ["H", 0.5, 0.8333, 0.3579], ["H", 0.6667, 0.6667, 0.3579], ["H", 0.6667, 0.1667, 0.3579], ["H", 0.8333, 0.5, 0.3579], ["H", 0.0, 0.8333, 0.3579], ["H", 1.0, 0.3333, 0.3579], ["Ga", 0.9945, 0.4975, 0.0032], ["Ga", 0.1663, 0.833, 0.9988], ["Ga", 0.9925, 0.9989, 0.9986], ["Ga", 0.1631, 0.331, 0.9992], ["Ga", 0.3294, 0.6639, 0.001], ["Ga", 0.3308, 0.1644, 0.9997], ["Ga", 0.4969, 0.4983, 0.0007], ["Ga", 0.6621, 0.8286, 0.9983], ["Ga", 0.4994, 0.9994, 0.0027], ["Ga", 0.6637, 0.3344, 0.0009], ["Ga", 0.8294, 0.6656, 0.9996], ["Ga", 0.8285, 0.1619, 0.0009], ["N", 0.1635, 0.6659, 0.0147], ["N", 0.3307, 0.9986, 0.0146], ["N", 0.1626, 0.1648, 0.0131], ["N", 0.3289, 0.4975, 0.0141], ["N", 0.4962, 0.8289, 0.0145], ["N", 0.4957, 0.3308, 0.0143], ["N", 0.6642, 0.6648, 0.0151], ["N", 0.8253, 0.9952, 0.0147], ["N", 0.664, 0.1672, 0.0151], ["N", 0.8303, 0.5013, 0.0152], ["N", 0.9993, 0.8338, 0.0124], ["N", 0.9969, 0.3294, 0.0147], ["Ga", 0.1669, 0.6674, 0.0583], ["Ga", 0.3327, 0.9998, 0.0581], ["Ga", 0.166, 0.1664, 0.0573], ["Ga", 0.3328, 0.4996, 0.058], ["Ga", 0.5004, 0.8323, 0.0581], ["Ga", 0.4994, 0.3329, 0.058], ["Ga", 0.6667, 0.6669, 0.058], ["Ga", 0.8319, 0.9988, 0.0579], ["Ga", 0.6668, 0.1671, 0.0584], ["Ga", 0.8326, 0.5007, 0.0585], ["Ga", 0.0001, 0.8336, 0.0571], ["Ga", 0.9999, 0.3323, 0.0583], ["N", 0.0, 0.5, 0.0724], ["N", 0.1667, 0.8333, 0.0724], ["N", 0.0, 0.0, 0.0724], ["N", 0.1667, 0.3333, 0.0724], ["N", 0.3333, 0.6667, 0.0724], ["N", 0.3333, 0.1667, 0.0724], ["N", 0.5, 0.5, 0.0724], ["N", 0.6667, 0.8333, 0.0724], ["N", 0.5, 0.0, 0.0724], ["N", 0.6667, 0.3333, 0.0724], ["N", 0.8333, 0.6667, 0.0724], ["N", 0.8333, 0.1667, 0.0724], ["Ga", 0.0, 0.5, 0.1161], ["Ga", 0.1667, 0.8333, 0.1161], ["Ga", 0.0, 0.0, 0.1161], ["Ga", 0.1667, 0.3333, 0.1161], ["Ga", 0.3333, 0.6667, 0.1161], ["Ga", 0.3333, 0.1667, 0.1161], ["Ga", 0.5, 0.5, 0.1161], ["Ga", 0.6667, 0.8333, 0.1161], ["Ga", 0.5, 0.0, 0.1161], ["Ga", 0.6667, 0.3333, 0.1161], ["Ga", 0.8333, 0.6667, 0.1161], ["Ga", 0.8333, 0.1667, 0.1161], ["N", 0.1667, 0.6667, 0.1304], ["N", 0.3333, 1.0, 0.1304], ["N", 0.1667, 0.1667, 0.1304], ["N", 0.3333, 0.5, 0.1304], ["N", 0.5, 0.8333, 0.1304], ["N", 0.5, 0.3333, 0.1304], ["N", 0.6667, 0.6667, 0.1304], ["N", 0.8333, 1.0, 0.1304], ["N", 0.6667, 0.1667, 0.1304], ["N", 0.8333, 0.5, 0.1304], ["N", 0.0, 0.8333, 0.1304], ["N", 1.0, 0.3333, 0.1304], ["Ga", 0.1667, 0.6667, 0.1742], ["Ga", 0.3333, 1.0, 0.1742], ["Ga", 0.1667, 0.1667, 0.1742], ["Ga", 0.3333, 0.5, 0.1742], ["Ga", 0.5, 0.8333, 0.1742], ["Ga", 0.5, 0.3333, 0.1742], ["Ga", 0.6667, 0.6667, 0.1742], ["Ga", 0.8333, 1.0, 0.1742], ["Ga", 0.6667, 0.1667, 0.1742], ["Ga", 0.8333, 0.5, 0.1742], ["Ga", 0.0, 0.8333, 0.1742], ["Ga", 1.0, 0.3333, 0.1742], ["N", 0.0, 0.5, 0.1885], ["N", 0.1667, 0.8333, 0.1885], ["N", 0.0, 0.0, 0.1885], ["N", 0.1667, 0.3333, 0.1885], ["N", 0.3333, 0.6667, 0.1885], ["N", 0.3333, 0.1667, 0.1885], ["N", 0.5, 0.5, 0.1885], ["N", 0.6667, 0.8333, 0.1885], ["N", 0.5, 0.0, 0.1885], ["N", 0.6667, 0.3333, 0.1885], ["N", 0.8333, 0.6667, 0.1885], ["N", 0.8333, 0.1667, 0.1885], ["Ga", 0.0, 0.5, 0.2323], ["Ga", 0.1667, 0.8333, 0.2323], ["Ga", 0.0, 0.0, 0.2323], ["Ga", 0.1667, 0.3333, 0.2323], ["Ga", 0.3333, 0.6667, 0.2323], ["Ga", 0.3333, 0.1667, 0.2323], ["Ga", 0.5, 0.5, 0.2323], ["Ga", 0.6667, 0.8333, 0.2323], ["Ga", 0.5, 0.0, 0.2323], ["Ga", 0.6667, 0.3333, 0.2323], ["Ga", 0.8333, 0.6667, 0.2323], ["Ga", 0.8333, 0.1667, 0.2323], ["N", 0.1667, 0.6667, 0.2466], ["N", 0.3333, 1.0, 0.2466], ["N", 0.1667, 0.1667, 0.2466], ["N", 0.3333, 0.5, 0.2466], ["N", 0.5, 0.8333, 0.2466], ["N", 0.5, 0.3333, 0.2466], ["N", 0.6667, 0.6667, 0.2466], ["N", 0.8333, 1.0, 0.2466], ["N", 0.6667, 0.1667, 0.2466], ["N", 0.8333, 0.5, 0.2466], ["N", 0.0, 0.8333, 0.2466], ["N", 1.0, 0.3333, 0.2466], ["H", 0.3333, 1.0, 0.2694], ["H", 0.1667, 0.1667, 0.2694], ["H", 0.3333, 0.5, 0.2694], ["H", 0.5, 0.8333, 0.2694], ["H", 0.6667, 0.6667, 0.2694], ["H", 0.6667, 0.1667, 0.2694], ["H", 0.8333, 0.5, 0.2694], ["H", 0.0, 0.8333, 0.2694], ["H", 1.0, 0.3333, 0.2694], ["O", 0.6367, 0.7887, 0.9582], ["O", 0.5811, 0.2497, 0.7864], ["Ta", 0.2583, 0.2778, 0.8625], ["O", 0.4857, 0.4896, 0.6678], ["O", 0.0072, 0.0191, 0.6665], ["O", 0.7295, 0.3741, 0.8553], ["O", 0.1993, 0.8371, 0.9578], ["O", 0.6209, 0.5088, 0.9056], ["Ta", 0.2736, 0.1062, 0.9196], ["O", 0.6173, 0.2754, 0.6675], ["O", 0.2651, 0.487, 0.7576], ["O", 0.8157, 0.6552, 0.8635], ["O", 0.4976, 0.9883, 0.6687], ["Ta", 0.6642, 0.171, 0.6916], ["O", 0.6852, 0.7747, 0.7789], ["O", 0.8588, 0.6884, 0.7517], ["O", 0.6688, 0.8114, 0.6666], ["O", 0.6388, 0.75, 0.8457], ["O", 0.1659, 0.3599, 0.9575], ["O", 0.198, 0.5866, 0.9011], ["O", 0.6868, 0.3498, 0.9601], ["O", 0.417, 0.4737, 0.8643], ["O", 0.6898, 0.2154, 0.904], ["Ta", 0.6842, 0.6597, 0.7459], ["Ta", 0.2211, 0.5346, 0.7962], ["O", 0.4259, 0.6373, 0.801], ["O", 0.9148, 0.2717, 0.8552], ["O", 0.5032, 0.0961, 0.8555], ["O", 0.1877, 0.023, 0.8108], ["O", 0.0385, 0.6129, 0.735], ["Ta", 0.3588, 0.8527, 0.9383], ["O", 0.2132, 0.5118, 0.8394], ["O", 0.6286, 0.4979, 0.8264], ["Ta", 0.136, 0.4904, 0.9384], ["O", 0.213, 0.842, 0.8592], ["O", 0.7923, 0.1466, 0.6691], ["O", 0.0911, 0.2019, 0.8349], ["O", 0.5318, 0.849, 0.7028], ["O", 0.3534, 0.7343, 0.6662], ["B", 0.625, 0.5371, 0.6815], ["O", 0.1688, 0.6646, 0.7879], ["O", 0.8142, 0.1769, 0.96], ["O", 0.7935, 0.9847, 0.8248], ["O", 0.677, 0.0093, 0.873], ["Ta", 0.8426, 0.549, 0.8349], ["O", 0.7047, 0.8003, 0.7183], ["Ta", 0.6557, 0.128, 0.7735], ["O", 0.8136, 0.3365, 0.712], ["Ta", 0.4042, 0.9071, 0.8673], ["O", 0.996, 0.5491, 0.8535], ["O", 0.5597, 0.9407, 0.7838], ["O", 0.9659, 0.3887, 0.9119], ["O", 0.5507, 0.4982, 0.7677], ["O", 0.8627, 0.5175, 0.793], ["O", 0.5955, 0.1149, 0.7316], ["B", 0.4546, 0.8513, 0.679], ["O", 0.0139, 0.5245, 0.6682], ["O", 0.3521, 0.4619, 0.7115], ["O", 0.6309, 0.5352, 0.7111], ["O", 0.148, 0.3297, 0.8865], ["Ta", 0.4979, 0.3547, 0.796], ["O", 0.1475, 0.8579, 0.6704], ["O", 0.08, 0.0009, 0.9215], ["O", 0.4314, 0.8209, 0.9019], ["O", 0.1483, 0.0615, 0.7258], ["O", 0.735, 0.1778, 0.8165], ["Ta", 0.6096, 0.5786, 0.868], ["O", 0.2976, 0.6602, 0.9575], ["Ta", 0.9334, 0.1739, 0.8113], ["O", 0.1134, 0.4022, 0.7162], ["O", 0.0153, 0.0981, 0.781], ["Ta", 0.0113, 0.6881, 0.7746], ["B", 0.6371, 0.8212, 0.6953], ["O", 0.3456, 0.279, 0.9027], ["Ta", 0.1586, 0.0699, 0.7699], ["O", 0.2184, 0.0837, 0.8697], ["B", 0.2442, 0.4487, 0.729], ["Ta", 0.7964, 0.3026, 0.9369], ["Ta", 0.1529, 0.0182, 0.6858], ["Ta", 0.7056, 0.1962, 0.8593], ["O", 0.3259, 0.1523, 0.9589], ["O", 0.5006, 0.5035, 0.9599], ["O", 0.9897, 0.4886, 0.9614], ["Ta", 0.103, 0.9196, 0.8439], ["O", 0.3114, 0.156, 0.6676], ["O", 0.834, 0.1661, 0.7686], ["O", 0.5016, 0.9759, 0.9614], ["O", 0.8074, 0.664, 0.9583], ["O", 0.2328, 0.3695, 0.6658], ["B", 0.3494, 0.4358, 0.6817], ["Ta", 0.5861, 0.8094, 0.8087], ["O", 0.8728, 0.0005, 0.9096], ["O", 0.3506, 0.9892, 0.9098], ["Ta", 0.0809, 0.449, 0.8703], ["O", 0.1195, 0.8781, 0.7646], ["O", 0.9458, 0.9223, 0.8585], ["Ta", 0.6499, 0.6418, 0.9387], ["O", 0.4518, 0.8356, 0.8362], ["O", 0.9446, 0.0134, 0.9605], ["O", 0.7316, 0.5713, 0.6626], ["O", 0.0474, 0.3671, 0.7964], ["B", 0.963, 0.0053, 0.9313], ["O", 0.3312, 0.2331, 0.7702], ["Ta", 0.9965, 0.4739, 0.7078], ["O", 0.667, 0.7462, 0.8982], ["O", 0.3656, 0.291, 0.8267], ["O", 0.9932, 0.7517, 0.8167], ["Ta", 0.7774, 0.914, 0.8731]]}, "structure_after_r2scan": {"lattice_angstrom": [[9.567, 5.524, 0.0], [-9.567, 5.524, 0.0], [0.0, 0.0, 44.728]], "sites_fractional": [["Ga", 0.0035, 0.5004, 0.6273], ["Ga", 0.1631, 0.8311, 0.6282], ["Ga", 0.9975, 1.0, 0.6258], ["Ga", 0.1762, 0.3371, 0.6276], ["Ga", 0.3381, 0.6757, 0.6275], ["Ga", 0.3342, 0.1673, 0.6265], ["Ga", 0.5007, 0.502, 0.6254], ["Ga", 0.6686, 0.8327, 0.6269], ["Ga", 0.4999, 0.0012, 0.6264], ["Ga", 0.6661, 0.3351, 0.6295], ["Ga", 0.8216, 0.6558, 0.6269], ["Ga", 0.8309, 0.1639, 0.6283], ["N", 0.1681, 0.6688, 0.6134], ["N", 0.3315, 0.9981, 0.6131], ["N", 0.1677, 0.1676, 0.6123], ["N", 0.3367, 0.5082, 0.6126], ["N", 0.5053, 0.8383, 0.6123], ["N", 0.5008, 0.3341, 0.6133], ["N", 0.664, 0.6668, 0.6113], ["N", 0.8328, 0.0009, 0.6128], ["N", 0.6668, 0.1684, 0.6132], ["N", 0.8354, 0.4951, 0.6131], ["N", 0.9926, 0.8268, 0.614], ["N", 0.0031, 0.3309, 0.615], ["Ga", 0.1671, 0.6672, 0.5696], ["Ga", 0.3331, 0.9995, 0.5694], ["Ga", 0.167, 0.1672, 0.5691], ["Ga", 0.3338, 0.5016, 0.5692], ["Ga", 0.501, 0.834, 0.5691], ["Ga", 0.5007, 0.3333, 0.5694], ["Ga", 0.6665, 0.6671, 0.5685], ["Ga", 0.8329, 0.0002, 0.5693], ["Ga", 0.6669, 0.1672, 0.5697], ["Ga", 0.8333, 0.4987, 0.5695], ["Ga", 0.9987, 0.8319, 0.5698], ["Ga", 0.0003, 0.3326, 0.5702], ["N", 0.0, 0.5, 0.5549], ["N", 0.1667, 0.8333, 0.5549], ["N", 0.0, 0.0, 0.5549], ["N", 0.1667, 0.3333, 0.5549], ["N", 0.3333, 0.6667, 0.5549], ["N", 0.3333, 0.1667, 0.5549], ["N", 0.5, 0.5, 0.5549], ["N", 0.6667, 0.8333, 0.5549], ["N", 0.5, 0.0, 0.5549], ["N", 0.6667, 0.3333, 0.5549], ["N", 0.8333, 0.6667, 0.5549], ["N", 0.8333, 0.1667, 0.5549], ["Ga", 0.0, 0.5, 0.5112], ["Ga", 0.1667, 0.8333, 0.5112], ["Ga", 0.0, 0.0, 0.5112], ["Ga", 0.1667, 0.3333, 0.5112], ["Ga", 0.3333, 0.6667, 0.5112], ["Ga", 0.3333, 0.1667, 0.5112], ["Ga", 0.5, 0.5, 0.5112], ["Ga", 0.6667, 0.8333, 0.5112], ["Ga", 0.5, 0.0, 0.5112], ["Ga", 0.6667, 0.3333, 0.5112], ["Ga", 0.8333, 0.6667, 0.5112], ["Ga", 0.8333, 0.1667, 0.5112], ["N", 0.1667, 0.6667, 0.4968], ["N", 0.3333, 1.0, 0.4968], ["N", 0.1667, 0.1667, 0.4968], ["N", 0.3333, 0.5, 0.4968], ["N", 0.5, 0.8333, 0.4968], ["N", 0.5, 0.3333, 0.4968], ["N", 0.6667, 0.6667, 0.4968], ["N", 0.8333, 1.0, 0.4968], ["N", 0.6667, 0.1667, 0.4968], ["N", 0.8333, 0.5, 0.4968], ["N", 0.0, 0.8333, 0.4968], ["N", 1.0, 0.3333, 0.4968], ["Ga", 0.1667, 0.6667, 0.4531], ["Ga", 0.3333, 1.0, 0.4531], ["Ga", 0.1667, 0.1667, 0.4531], ["Ga", 0.3333, 0.5, 0.4531], ["Ga", 0.5, 0.8333, 0.4531], ["Ga", 0.5, 0.3333, 0.4531], ["Ga", 0.6667, 0.6667, 0.4531], ["Ga", 0.8333, 1.0, 0.4531], ["Ga", 0.6667, 0.1667, 0.4531], ["Ga", 0.8333, 0.5, 0.4531], ["Ga", 0.0, 0.8333, 0.4531], ["Ga", 1.0, 0.3333, 0.4531], ["N", 0.0, 0.5, 0.4388], ["N", 0.1667, 0.8333, 0.4388], ["N", 0.0, 0.0, 0.4388], ["N", 0.1667, 0.3333, 0.4388], ["N", 0.3333, 0.6667, 0.4388], ["N", 0.3333, 0.1667, 0.4388], ["N", 0.5, 0.5, 0.4388], ["N", 0.6667, 0.8333, 0.4388], ["N", 0.5, 0.0, 0.4388], ["N", 0.6667, 0.3333, 0.4388], ["N", 0.8333, 0.6667, 0.4388], ["N", 0.8333, 0.1667, 0.4388], ["Ga", 0.0, 0.5, 0.395], ["Ga", 0.1667, 0.8333, 0.395], ["Ga", 0.0, 0.0, 0.395], ["Ga", 0.1667, 0.3333, 0.395], ["Ga", 0.3333, 0.6667, 0.395], ["Ga", 0.3333, 0.1667, 0.395], ["Ga", 0.5, 0.5, 0.395], ["Ga", 0.6667, 0.8333, 0.395], ["Ga", 0.5, 0.0, 0.395], ["Ga", 0.6667, 0.3333, 0.395], ["Ga", 0.8333, 0.6667, 0.395], ["Ga", 0.8333, 0.1667, 0.395], ["N", 0.1667, 0.6667, 0.3807], ["N", 0.3333, 1.0, 0.3807], ["N", 0.1667, 0.1667, 0.3807], ["N", 0.3333, 0.5, 0.3807], ["N", 0.5, 0.8333, 0.3807], ["N", 0.5, 0.3333, 0.3807], ["N", 0.6667, 0.6667, 0.3807], ["N", 0.8333, 1.0, 0.3807], ["N", 0.6667, 0.1667, 0.3807], ["N", 0.8333, 0.5, 0.3807], ["N", 0.0, 0.8333, 0.3807], ["N", 1.0, 0.3333, 0.3807], ["H", 0.3333, 1.0, 0.3579], ["H", 0.1667, 0.1667, 0.3579], ["H", 0.3333, 0.5, 0.3579], ["H", 0.5, 0.8333, 0.3579], ["H", 0.6667, 0.6667, 0.3579], ["H", 0.6667, 0.1667, 0.3579], ["H", 0.8333, 0.5, 0.3579], ["H", 0.0, 0.8333, 0.3579], ["H", 1.0, 0.3333, 0.3579], ["Ga", 0.997, 0.499, 0.0024], ["Ga", 0.1693, 0.835, 0.999], ["Ga", 0.9955, 0.0002, 0.9978], ["Ga", 0.166, 0.3329, 0.9998], ["Ga", 0.3319, 0.6663, 0.0013], ["Ga", 0.3341, 0.1664, 0.999], ["Ga", 0.5006, 0.4999, 0.0001], ["Ga", 0.6649, 0.8293, 0.9975], ["Ga", 0.503, 0.0017, 0.0034], ["Ga", 0.6668, 0.3352, 0.0002], ["Ga", 0.8329, 0.6671, 0.0], ["Ga", 0.8315, 0.1641, 0.0008], ["N", 0.1654, 0.6672, 0.0147], ["N", 0.3338, 0.001, 0.0146], ["N", 0.1654, 0.1658, 0.0128], ["N", 0.3328, 0.4998, 0.014], ["N", 0.4997, 0.8303, 0.0145], ["N", 0.4989, 0.3322, 0.0141], ["N", 0.6669, 0.6662, 0.015], ["N", 0.8285, 0.9965, 0.014], ["N", 0.668, 0.1695, 0.0153], ["N", 0.8328, 0.5018, 0.015], ["N", 0.0023, 0.8361, 0.0125], ["N", 0.9998, 0.3316, 0.0148], ["Ga", 0.1667, 0.6674, 0.0582], ["Ga", 0.3329, 0.0003, 0.0581], ["Ga", 0.1662, 0.1662, 0.0571], ["Ga", 0.3335, 0.4999, 0.0579], ["Ga", 0.5009, 0.8324, 0.0581], ["Ga", 0.4999, 0.3331, 0.0577], ["Ga", 0.6668, 0.6671, 0.0578], ["Ga", 0.8321, 0.9988, 0.0575], ["Ga", 0.6675, 0.1677, 0.0585], ["Ga", 0.8328, 0.5005, 0.0583], ["Ga", 0.0004, 0.834, 0.0571], ["Ga", 0.0001, 0.3327, 0.0582], ["N", 0.0, 0.5, 0.0724], ["N", 0.1667, 0.8333, 0.0724], ["N", 0.0, 0.0, 0.0724], ["N", 0.1667, 0.3333, 0.0724], ["N", 0.3333, 0.6667, 0.0724], ["N", 0.3333, 0.1667, 0.0724], ["N", 0.5, 0.5, 0.0724], ["N", 0.6667, 0.8333, 0.0724], ["N", 0.5, 0.0, 0.0724], ["N", 0.6667, 0.3333, 0.0724], ["N", 0.8333, 0.6667, 0.0724], ["N", 0.8333, 0.1667, 0.0724], ["Ga", 0.0, 0.5, 0.1161], ["Ga", 0.1667, 0.8333, 0.1161], ["Ga", 0.0, 0.0, 0.1161], ["Ga", 0.1667, 0.3333, 0.1161], ["Ga", 0.3333, 0.6667, 0.1161], ["Ga", 0.3333, 0.1667, 0.1161], ["Ga", 0.5, 0.5, 0.1161], ["Ga", 0.6667, 0.8333, 0.1161], ["Ga", 0.5, 0.0, 0.1161], ["Ga", 0.6667, 0.3333, 0.1161], ["Ga", 0.8333, 0.6667, 0.1161], ["Ga", 0.8333, 0.1667, 0.1161], ["N", 0.1667, 0.6667, 0.1304], ["N", 0.3333, 1.0, 0.1304], ["N", 0.1667, 0.1667, 0.1304], ["N", 0.3333, 0.5, 0.1304], ["N", 0.5, 0.8333, 0.1304], ["N", 0.5, 0.3333, 0.1304], ["N", 0.6667, 0.6667, 0.1304], ["N", 0.8333, 1.0, 0.1304], ["N", 0.6667, 0.1667, 0.1304], ["N", 0.8333, 0.5, 0.1304], ["N", 0.0, 0.8333, 0.1304], ["N", 1.0, 0.3333, 0.1304], ["Ga", 0.1667, 0.6667, 0.1742], ["Ga", 0.3333, 1.0, 0.1742], ["Ga", 0.1667, 0.1667, 0.1742], ["Ga", 0.3333, 0.5, 0.1742], ["Ga", 0.5, 0.8333, 0.1742], ["Ga", 0.5, 0.3333, 0.1742], ["Ga", 0.6667, 0.6667, 0.1742], ["Ga", 0.8333, 1.0, 0.1742], ["Ga", 0.6667, 0.1667, 0.1742], ["Ga", 0.8333, 0.5, 0.1742], ["Ga", 0.0, 0.8333, 0.1742], ["Ga", 1.0, 0.3333, 0.1742], ["N", 0.0, 0.5, 0.1885], ["N", 0.1667, 0.8333, 0.1885], ["N", 0.0, 0.0, 0.1885], ["N", 0.1667, 0.3333, 0.1885], ["N", 0.3333, 0.6667, 0.1885], ["N", 0.3333, 0.1667, 0.1885], ["N", 0.5, 0.5, 0.1885], ["N", 0.6667, 0.8333, 0.1885], ["N", 0.5, 0.0, 0.1885], ["N", 0.6667, 0.3333, 0.1885], ["N", 0.8333, 0.6667, 0.1885], ["N", 0.8333, 0.1667, 0.1885], ["Ga", 0.0, 0.5, 0.2323], ["Ga", 0.1667, 0.8333, 0.2323], ["Ga", 0.0, 0.0, 0.2323], ["Ga", 0.1667, 0.3333, 0.2323], ["Ga", 0.3333, 0.6667, 0.2323], ["Ga", 0.3333, 0.1667, 0.2323], ["Ga", 0.5, 0.5, 0.2323], ["Ga", 0.6667, 0.8333, 0.2323], ["Ga", 0.5, 0.0, 0.2323], ["Ga", 0.6667, 0.3333, 0.2323], ["Ga", 0.8333, 0.6667, 0.2323], ["Ga", 0.8333, 0.1667, 0.2323], ["N", 0.1667, 0.6667, 0.2466], ["N", 0.3333, 1.0, 0.2466], ["N", 0.1667, 0.1667, 0.2466], ["N", 0.3333, 0.5, 0.2466], ["N", 0.5, 0.8333, 0.2466], ["N", 0.5, 0.3333, 0.2466], ["N", 0.6667, 0.6667, 0.2466], ["N", 0.8333, 1.0, 0.2466], ["N", 0.6667, 0.1667, 0.2466], ["N", 0.8333, 0.5, 0.2466], ["N", 0.0, 0.8333, 0.2466], ["N", 1.0, 0.3333, 0.2466], ["H", 0.3333, 1.0, 0.2694], ["H", 0.1667, 0.1667, 0.2694], ["H", 0.3333, 0.5, 0.2694], ["H", 0.5, 0.8333, 0.2694], ["H", 0.6667, 0.6667, 0.2694], ["H", 0.6667, 0.1667, 0.2694], ["H", 0.8333, 0.5, 0.2694], ["H", 0.0, 0.8333, 0.2694], ["H", 1.0, 0.3333, 0.2694], ["O", 0.6461, 0.7877, 0.9575], ["O", 0.6065, 0.2444, 0.788], ["Ta", 0.2789, 0.2828, 0.8594], ["O", 0.4899, 0.4876, 0.6689], ["O", 0.0143, 0.0154, 0.6668], ["O", 0.7528, 0.3619, 0.8539], ["O", 0.2066, 0.8428, 0.9582], ["O", 0.647, 0.5087, 0.9062], ["Ta", 0.2926, 0.1166, 0.9182], ["O", 0.6252, 0.2685, 0.6694], ["O", 0.2654, 0.4263, 0.7617], ["O", 0.8435, 0.639, 0.8626], ["O", 0.5018, 0.9815, 0.6691], ["Ta", 0.6719, 0.1627, 0.6932], ["O", 0.6889, 0.7681, 0.7785], ["O", 0.8925, 0.711, 0.7544], ["O", 0.6907, 0.8075, 0.6665], ["O", 0.6563, 0.7369, 0.8447], ["O", 0.173, 0.3625, 0.9581], ["O", 0.2196, 0.5561, 0.9002], ["O", 0.6921, 0.3447, 0.9596], ["O", 0.4477, 0.4696, 0.8637], ["O", 0.7011, 0.2062, 0.9037], ["Ta", 0.7147, 0.6706, 0.7462], ["Ta", 0.2211, 0.4928, 0.7976], ["O", 0.4298, 0.6143, 0.8007], ["O", 0.9157, 0.2422, 0.8624], ["O", 0.5124, 0.0823, 0.8539], ["O", 0.2082, 0.0152, 0.8109], ["O", 0.0462, 0.6058, 0.7339], ["Ta", 0.3695, 0.865, 0.9393], ["O", 0.2245, 0.4479, 0.84], ["O", 0.651, 0.484, 0.8259], ["Ta", 0.1502, 0.496, 0.9389], ["O", 0.2285, 0.8373, 0.8623], ["O", 0.7978, 0.1395, 0.6695], ["O", 0.0939, 0.1753, 0.8331], ["O", 0.5563, 0.8531, 0.7018], ["O", 0.3693, 0.7258, 0.6674], ["B", 0.6313, 0.5353, 0.6814], ["O", 0.1778, 0.6282, 0.7874], ["O", 0.826, 0.1802, 0.9598], ["O", 0.8077, 0.9685, 0.8262], ["O", 0.6657, 0.9817, 0.8724], ["Ta", 0.8702, 0.5343, 0.8334], ["O", 0.7336, 0.8121, 0.7186], ["Ta", 0.6657, 0.1097, 0.7751], ["O", 0.8248, 0.326, 0.7133], ["Ta", 0.4223, 0.8967, 0.8682], ["O", 0.0254, 0.5225, 0.8483], ["O", 0.5581, 0.9244, 0.7868], ["O", 0.9791, 0.3937, 0.9118], ["O", 0.5862, 0.4973, 0.7662], ["O", 0.882, 0.512, 0.7909], ["O", 0.6031, 0.1033, 0.733], ["B", 0.469, 0.847, 0.6791], ["O", 0.0218, 0.5119, 0.6683], ["O", 0.3563, 0.4372, 0.7134], ["O", 0.6521, 0.5487, 0.7105], ["O", 0.1534, 0.2949, 0.8867], ["Ta", 0.5227, 0.3525, 0.794], ["O", 0.1536, 0.8502, 0.6694], ["O", 0.0987, 0.0183, 0.92], ["O", 0.4298, 0.8087, 0.9047], ["O", 0.1562, 0.0375, 0.7257], ["O", 0.7564, 0.1624, 0.8166], ["Ta", 0.6399, 0.5718, 0.8672], ["O", 0.3023, 0.6657, 0.9583], ["Ta", 0.9486, 0.1392, 0.8068], ["O", 0.1249, 0.3959, 0.7194], ["O", 0.0377, 0.077, 0.778], ["Ta", 0.0395, 0.6829, 0.7746], ["B", 0.6628, 0.8256, 0.6951], ["O", 0.3741, 0.2848, 0.8998], ["Ta", 0.1915, 0.0544, 0.7691], ["O", 0.2407, 0.0885, 0.8674], ["B", 0.2486, 0.4181, 0.7318], ["Ta", 0.8053, 0.3025, 0.9363], ["Ta", 0.1598, 0.0094, 0.6851], ["Ta", 0.7162, 0.1796, 0.8589], ["O", 0.3376, 0.1602, 0.9581], ["O", 0.5113, 0.5032, 0.9593], ["O", 0.994, 0.4887, 0.9608], ["Ta", 0.1238, 0.9148, 0.8448], ["O", 0.3177, 0.1528, 0.6677], ["O", 0.8345, 0.127, 0.7668], ["O", 0.5148, 0.9836, 0.9624], ["O", 0.8171, 0.664, 0.9589], ["O", 0.2372, 0.3668, 0.6666], ["B", 0.3536, 0.4268, 0.683], ["Ta", 0.5817, 0.7853, 0.8096], ["O", 0.8859, 0.0049, 0.9078], ["O", 0.372, 0.9991, 0.9102], ["Ta", 0.0847, 0.413, 0.8718], ["O", 0.1721, 0.8704, 0.7649], ["O", 0.9611, 0.9041, 0.8601], ["Ta", 0.6626, 0.6409, 0.9382], ["O", 0.4464, 0.8014, 0.8382], ["O", 0.9519, 0.0088, 0.9591], ["O", 0.7272, 0.5533, 0.6606], ["O", 0.0383, 0.339, 0.7977], ["B", 0.9766, 0.0116, 0.9297], ["O", 0.3648, 0.2116, 0.7667], ["Ta", 0.0072, 0.4633, 0.708], ["O", 0.6925, 0.7425, 0.8967], ["O", 0.3732, 0.3017, 0.8206], ["O", 0.0236, 0.7434, 0.8165], ["Ta", 0.7934, 0.9105, 0.8717]]}, "definitions": "The barrier for holes is the channel's valence edge less the insulator's, and that for electrons is the insulator's conduction edge less the channel's. By our own rule, the glass's valence edge passes over one filled level for every 20 anions, which in oxides usually puts it 0.2 to 0.7 eV under the highest, and with nitrogen can put it further. Its conduction edge passes over up to as many empty levels that are spread over fewer than ten atoms.", "run_times": ["r²SCAN and HSE06 on the channel's crystal (4 atoms): 11 s on 16 vCPUs (Intel Xeon).", "melt, quench and vibrations of the glass with PET-MAD, 6 runs (99 atoms): 1,955 to 2,280 s each on 4 vCPUs (AMD EPYC).", "r²SCAN relaxation of the glass in the DFT code, 6 runs (99 atoms): 195 to 463 s each on 16 vCPUs (AMD EPYC).", "levels of the glass in the DFT code, once with HSE06 and twice with dielectric-dependent PBE0, 6 runs (99 atoms): 195 to 840 s each on 16 vCPUs (AMD EPYC, Intel Xeon).", "melt and quench of the insulator on the channel with PET-MAD, 10 runs (276 atoms): 813 to 1,658 s each on 16 vCPUs (AMD EPYC, Intel Xeon).", "r²SCAN relaxation of the stack in the DFT code, 10 runs (366 atoms): 414 to 846 s each on 16 vCPUs (Intel Xeon)."]}